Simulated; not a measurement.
{"formula": "Cs3Sb2Br9", "space_group": "P-3m1", "property": "an insulator's gap by GW with its levels iterated, and r²SCAN's screening held", "method": {"name": "evGW₀, starting from the crystal as relaxed in r²SCAN+rVV10", "program": "VASP 6.6.1; our DFT code", "as_run": ["evGW₀, by VASP on top of our DFT code's G₀W₀, on the structure that r²SCAN+rVV10 relaxed in our DFT code, without spin–orbit coupling or phonons. The levels in G are iterated, while the orbitals and the screening stay r²SCAN's."], "by_quantity": ["band gap, least direct gap: evGW₀"], "in_general": "The quasiparticle levels are put back into the Green's function until they reproduce themselves, while the orbitals and the screening stay r²SCAN's. That suits s and p semiconductors, and fails where r²SCAN's bands are poor. Spin–orbit coupling and phonons are left out. On nine simple solids it missed measured gaps, with phonons' effect removed, by 0.1 eV on average and 0.4 at worst. Our DFT code calculates the first step and VASP the further cycles. Our own scripts extrapolate the first step in plane waves and k-points, add the cycles' change, and interpolate onto denser bands."}, "notes": ["evGW₀, by VASP on top of our DFT code's G₀W₀, on the structure that r²SCAN+rVV10 relaxed in our DFT code, without spin–orbit coupling or phonons. The levels in G are iterated, while the orbitals and the screening stay r²SCAN's.", "Convergence: the first step is our DFT code's, extrapolated in its k-mesh and basis, with a remainder that is fitted to higher cutoffs in small cells. What the cycles add to it is VASP's, on 4 k-points with the screening cut off at 100 eV. The numerical error is about ±0.11 eV, its largest part from the cycles' k-mesh."], "structure": {"cell": {"a": 7.829, "c": 9.668}, "sites": [["Cs", "1a", 0, 0, 0], ["Cs", "2d", "1/3", "2/3", 0.3305], ["Sb", "2d", "1/3", "2/3", 0.8087], ["Br", "3e", 0.5, 0, 0], ["Br", "6i", 0.1676, 0.8324, 0.6602]], "relaxed_in": "r²SCAN+rVV10", "starting_structure": "a measured one from the Crystallography Open Database"}, "values": {"band_gap_by_evGW₀_in_eV": 3.33, "least_direct_gap_by_evGW₀_in_eV": 3.33}, "notes_on_the_results": {"notes": ["Band gap by evGW₀: 3.33 eV, direct, at Γ. Other k-points, in another valley or along a flat band, lie so near an edge in energy that whether the gap is direct is too close to tell. Taken at face value, the conduction band is 0.02 eV higher at a point near k = (0, 0.23, 0.36) than at Γ. Here k is in the reciprocal axes of the conventional cell.", "Between the two edge states r²SCAN gives a gap of 2.04 eV, one step of GW from it gives 3.18 and evGW₀ gives 3.33.", "One step keeps only the share Z of the correction, 0.78 at the top and 0.79 at the bottom, and iterating the levels restores part of the rest.", "Spin–orbit coupling narrows r²SCAN's gap by 0.13 eV, which isn't included."], "on_the_method": {"caveats": ["The numerical error is about ±0.11 eV, its largest part from the cycles' k-mesh."], "uncertainty_of_the_calculation": {"band gap": "0.11 eV"}}}, "run_times": {"this_calculation": ["Our DFT code, G₀W₀@r²SCAN quasiparticle energies with their ground state, 3 runs (14 atoms): from 15 s (1 k-point, 1,225 bands, 100 eV screening cutoff) to 47 s (6 k-points, 1,225 bands, 100 eV screening cutoff) on 4 vCPUs (AMD EPYC), summing to 1.8 min.", "Our DFT code, G₀W₀@r²SCAN quasiparticle energies with their ground state, 2 runs (14 atoms): 12 s (9 k-points, 1,225 bands, 100 eV screening cutoff) and 25 s (1 k-point, 2,581 bands, 165 eV screening cutoff) on 16 vCPUs (AMD EPYC).", "Our DFT code, G₀W₀@r²SCAN quasiparticle energies with their ground state (14 atoms, 1 k-point, 4,996 bands, 260 eV screening cutoff): 68 s on 60 vCPUs (AMD EPYC).", "Our DFT code, r²SCAN+rVV10 single point with band energies (14 atoms, 18 k-points, bands at 3 k-points): 6 s on 4 vCPUs (AMD EPYC).", "Our DFT code, r²SCAN single point, 2 runs (14 atoms): 11 s (100 k-points) and 16 s (18 k-points) on 4 vCPUs.", "Our DFT code, r²SCAN single point with band energies (14 atoms, 18 k-points, bands at 44 k-points): 7 s on 16 vCPUs (Intel Xeon).", "Our DFT code, r²SCAN single point with band energies, 3 runs (14 atoms, 18 k-points): from 6 s (bands at 1 k-point) to 29 s (bands at 16 k-points) on 4 vCPUs, summing to 43 s.", "Our DFT code, r²SCAN+SOC single point with band energies (14 atoms, 18 k-points, with a search for the band edges over many further k-points): 14 s on 16 vCPUs (AMD EPYC)."]}}